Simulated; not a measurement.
{"material": "amorphous SiO₂/largely crystalline HfO₂ with an oxide layer of 50% Ge and 50% Mo", "family": "dipole layers between amorphous silica and largely crystalline hafnia", "design": {"dopant": "Mo", "codopant": "Ge", "share": 50}, "added_cations_1e14_per_cm2": {"Ge": 3.63, "Mo": 3.63}, "method": "Learned potentials made this structure. NEP89 quenched the two films, and PET-MAD relaxed them, and then, with every mass set to 25 u, melted the middle of the stack at 5000 K, held it at 3200 K for 4.5 ps, cooled it to 1400 K in 9 ps and then to 100 K, and relaxed it. r²SCAN at 500 eV (PAW, Γ point, dipole correction) then relaxed it for up to 12 steps, towards 0.12 eV/Å. Atoms tagged 0 stayed where the potentials put them, and those tagged 2 moved as one body. The undoped stacks' and crystalline oxides' values were calculated beforehand in the DFT code, with the same PAW files. A threshold shift is the vacuum step of a blank, which is the same stack with a layer of HfO₂, less this stack's.", "check_against_measurements": "This method missed its check: for six elements, differences between mean shifts were 0.32 V off, where 0.25 was allowed and predicting no change gives 0.44. That supports a large change's direction, and not its size. The other quantities are unchecked. No measured shift was compared for Ge. No measured shift was compared for Mo.", "limits": "There is no silicon channel, gate metal or fixed charge, and the layer was put at the interface by hand. The potentials have no explicit long-range electrostatics. PET-MAD's energies favour large dipoles more than r²SCAN's do, so it probably exaggerates differences between layers. The slab's free faces can set its gap. The melt's height is fixed by an assumed volume for each oxide, which the added thickness mostly repeats.", "note": "This is one small glass. Its step scatters from glass to glass by 0.6 to 1.2 V, depending on the layer, so only the mean of many is a prediction. A state's shares are as the DFT code divides it among the atoms, and another division would give other shares.", "zero_of_the_shifts": "The blank only adds HfO₂ to HfO₂, which should shift nothing, yet its vacuum step lies 0.26 ± 0.05 V from that of the stack with no layer, for an unknown cause. So the zero of these shifts is unsure by about that much, and those from the blank were mostly more negative than the measured ones.", "threshold_shift_of_all_cells_V": {"mean": -0.362, "standard_error": 0.067, "cells": 127, "mean_from_the_stack_with_no_layer": -0.097}, "r2SCAN": {"vacuum_step_hafnia_less_silica_eV": -0.124, "slab_gap_eV": 1.149, "highest_filled_state_shares": {"Si": 0.0, "O": 0.95, "Hf": 0.05, "Ge": 0.0, "Mo": 0.0}, "lowest_empty_state_shares": {"Si": 0.01, "O": 0.39, "Hf": 0.01, "Ge": 0.03, "Mo": 0.57}, "threshold_shift_V": -1.57, "largest_force_left_eV_per_angstrom": 0.112, "dopants": {"Ge": {"effective_coordination_number": 3.95, "oxygen_bond_angstrom": 1.745, "share_of_its_oxygens_on_Si": 0.14, "share_of_its_oxygens_on_Hf": 0.5}, "Mo": {"effective_coordination_number": 3.9, "oxygen_bond_angstrom": 1.779, "share_of_its_oxygens_on_Si": 0.2, "share_of_its_oxygens_on_Hf": 0.27}}, "Si_O_Si_bridges": 45, "oxygens_on_one_Si": 6, "O_O_bonds": 0}, "structure_from_the_learned_potentials": {"cell_angstrom": [10.5, 10.5, 30.0], "elements": "Si O O O O O Si O O O O O Si Si O Si O O O Si O O O Si O Si Si Si O O Si Si O Si Si Si O O O Si Si O Si O O Si O O O O O Si O Si O O O O Si O Si O Si O O O O O O O O O O O O O O O Hf Hf O O O O O Hf Hf Hf Hf O O O O O O O Hf O Hf Hf O Hf O Hf Hf O O O O O Hf O O O O O O Hf O O O Hf O O Hf Hf O Hf O O Hf O Hf Hf O Hf O O O O O O Hf Hf O O O O O O O O O Ge O Mo O O O O O Ge Ge O O O Mo O Ge Mo O Mo", "tags": "1101111100111111100001001000011101100010000010000010101010100010111001111112221212212121112122112122222122211121121221121211111222122122111222111111111111111111111111111111", "positions_angstrom": [[0.668, 2.294, 11.398], [0.444, 4.126, 15.202], [5.498, 1.942, 7.749], [4.993, 7.177, 11.604], [10.347, 3.023, 12.601], [3.458, 8.006, 9.722], [2.444, 6.833, 9.329], [2.218, 2.457, 14.052], [8.62, 5.064, 6.65], [3.021, 6.167, 7.956], [3.56, 0.817, 12.619], [8.9, 4.442, 11.087], [4.858, 8.292, 10.442], [8.98, 3.857, 12.594], [4.121, 4.628, 11.914], [7.74, 6.232, 13.365], [6.378, 5.15, 10.71], [2.45, 4.68, 5.746], [6.457, 4.384, 7.978], [3.416, 8.642, 6.21], [3.221, 0.674, 7.389], [8.306, 6.009, 9.139], [1.993, 8.897, 7.006], [6.089, 3.212, 6.927], [7.847, 7.197, 14.66], [8.752, 9.887, 7.272], [2.376, 6.126, 6.441], [6.188, 8.374, 7.761], [5.011, 3.895, 5.924], [3.951, 1.459, 9.888], [2.53, 4.636, 11.582], [4.486, 0.776, 11.288], [9.232, 0.253, 5.972], [7.929, 5.653, 10.645], [1.684, 4.0, 14.292], [0.744, 7.982, 7.533], [3.233, 3.182, 7.742], [9.786, 8.64, 7.444], [1.01, 7.532, 9.062], [7.53, 5.58, 7.765], [8.826, 3.444, 6.551], [0.48, 1.343, 7.589], [0.002, 1.269, 6.03], [3.533, 9.895, 5.18], [2.242, 5.768, 10.502], [3.462, 3.5, 6.143], [7.404, 2.807, 6.079], [4.726, 8.61, 7.144], [8.807, 0.345, 8.591], [3.287, 2.171, 5.236], [6.22, 5.618, 13.297], [3.953, 1.818, 8.291], [1.107, 0.916, 12.092], [2.821, 0.724, 5.783], [4.989, 6.728, 16.034], [9.991, 2.781, 5.623], [5.886, 1.456, 11.755], [9.069, 2.975, 8.093], [5.384, 5.637, 11.887], [6.768, 6.92, 7.343], [9.789, 1.638, 8.65], [0.836, 6.633, 6.603], [2.128, 0.969, 13.343], [7.237, 9.408, 7.097], [4.791, 9.731, 11.095], [10.29, 1.924, 10.131], [1.954, 3.22, 11.026], [3.229, 7.18, 5.529], [1.272, 0.677, 5.269], [8.038, 6.799, 11.844], [8.869, 5.096, 13.628], [6.081, 8.346, 9.379], [8.944, 5.4, 21.197], [8.881, 8.742, 21.183], [1.197, 2.569, 20.215], [10.078, 5.405, 24.771], [2.021, 5.411, 24.81], [7.589, 3.662, 23.002], [2.281, 2.15, 18.718], [0.873, 0.155, 24.391], [4.886, 5.637, 18.731], [10.116, 3.654, 22.813], [2.022, 8.904, 24.81], [5.034, 2.779, 14.054], [4.823, 5.417, 24.752], [2.39, 8.967, 18.69], [3.454, 8.909, 23.276], [10.174, 3.682, 20.706], [2.632, 5.23, 19.271], [4.042, 8.9, 21.059], [4.824, 1.916, 24.754], [0.986, 8.614, 19.981], [10.115, 7.156, 22.814], [4.864, 7.161, 22.793], [1.624, 4.171, 17.878], [3.744, 3.441, 19.137], [8.706, 5.412, 23.298], [3.118, 7.169, 19.282], [8.706, 1.912, 23.298], [0.874, 7.157, 24.392], [7.591, 7.164, 23.002], [6.114, 0.165, 24.385], [4.823, 8.914, 24.75], [10.194, 3.878, 17.063], [0.875, 3.656, 24.393], [2.335, 0.157, 22.992], [4.863, 3.66, 22.797], [3.683, 9.304, 15.035], [9.291, 4.094, 18.9], [3.65, 5.303, 21.102], [6.116, 3.663, 24.385], [7.402, 5.95, 17.39], [6.561, 10.297, 19.79], [7.263, 5.414, 24.815], [3.68, 1.947, 21.222], [2.338, 3.66, 22.995], [10.078, 8.913, 24.77], [8.015, 8.918, 19.448], [7.741, 2.918, 12.886], [2.025, 1.906, 24.81], [3.114, 0.328, 19.19], [6.116, 7.164, 24.382], [6.193, 5.435, 21.045], [8.39, 8.532, 17.317], [4.85, 7.018, 20.59], [7.648, 5.535, 19.592], [8.625, 3.062, 16.121], [3.455, 1.909, 23.278], [7.266, 1.916, 24.82], [7.587, 0.166, 23.004], [5.138, 3.664, 20.676], [7.263, 8.916, 24.816], [3.454, 5.412, 23.278], [4.716, 0.31, 20.699], [2.335, 7.159, 22.991], [8.705, 8.915, 23.296], [4.489, 9.055, 17.844], [8.851, 2.186, 21.005], [0.958, 5.486, 20.369], [4.862, 0.162, 22.797], [10.083, 1.906, 24.766], [10.114, 0.153, 22.811], [10.351, 7.21, 20.742], [7.523, 1.721, 19.506], [1.752, 4.916, 12.97], [1.907, 7.612, 13.976], [9.897, 6.013, 16.783], [3.039, 4.524, 15.188], [9.099, 0.206, 18.871], [2.338, 7.852, 16.696], [6.768, 3.658, 19.323], [6.56, 7.513, 19.646], [6.343, 9.224, 15.808], [6.435, 1.932, 13.32], [9.199, 0.355, 16.03], [4.195, 3.208, 15.584], [6.926, 1.42, 17.549], [1.567, 10.419, 14.428], [6.917, 0.997, 14.672], [10.282, 8.252, 15.42], [0.47, 1.951, 17.56], [5.718, 5.676, 17.236], [7.853, 1.503, 16.109], [3.504, 1.985, 16.579], [9.089, 7.064, 19.238], [5.444, 4.019, 16.535], [1.701, 8.687, 15.238], [6.09, 1.878, 20.901], [10.162, 0.375, 17.481], [8.939, 7.335, 16.188], [1.041, 9.826, 17.335], [4.844, 8.588, 16.193]]}, "structure_after_r2SCAN": {"cell_angstrom": [10.5, 10.5, 30.0], "elements": "Si O O O O O Si O O O O O Si Si O Si O O O Si O O O Si O Si Si Si O O Si Si O Si Si Si O O O Si Si O Si O O Si O O O O O Si O Si O O O O Si O Si O Si O O O O O O O O O O O O O O O Hf Hf O O O O O Hf Hf Hf Hf O O O O O O O Hf O Hf Hf O Hf O Hf Hf O O O O O Hf O O O O O O Hf O O O Hf O O Hf Hf O Hf O O Hf O Hf Hf O Hf O O O O O O Hf Hf O O O O O O O O O Ge O Mo O O O O O Ge Ge O O O Mo O Ge Mo O Mo", "tags": "1101111100111111100001001000011101100010000010000010101010100010111001111112221212212121112122112122222122211121121221121211111222122122111222111111111111111111111111111111", "positions_angstrom": [[0.735, 2.302, 11.386], [0.761, 4.43, 15.232], [5.498, 1.942, 7.749], [5.045, 7.137, 11.534], [10.394, 3.024, 12.58], [3.472, 8.034, 9.697], [2.468, 6.85, 9.328], [2.283, 2.516, 14.06], [8.62, 5.064, 6.65], [3.021, 6.167, 7.956], [3.658, 0.943, 12.612], [9.186, 4.639, 11.035], [4.864, 8.3, 10.44], [9.095, 3.944, 12.5], [4.27, 4.587, 11.837], [7.861, 6.298, 13.368], [6.565, 5.162, 10.731], [2.45, 4.68, 5.746], [6.457, 4.384, 7.978], [3.416, 8.642, 6.21], [3.221, 0.674, 7.389], [8.348, 6.069, 9.092], [1.993, 8.897, 7.006], [6.089, 3.212, 6.927], [8.077, 7.278, 14.634], [8.752, 9.887, 7.272], [2.376, 6.126, 6.441], [6.188, 8.374, 7.761], [5.011, 3.895, 5.924], [4.02, 1.438, 9.882], [2.663, 4.623, 11.54], [4.569, 0.776, 11.297], [9.232, 0.253, 5.972], [8.085, 5.748, 10.633], [1.939, 4.101, 14.292], [0.744, 7.982, 7.533], [3.233, 3.182, 7.742], [9.786, 8.64, 7.444], [1.023, 7.529, 9.061], [7.53, 5.58, 7.765], [8.826, 3.444, 6.551], [0.48, 1.343, 7.589], [0.002, 1.269, 6.03], [3.533, 9.895, 5.18], [2.34, 5.768, 10.484], [3.462, 3.5, 6.143], [7.404, 2.807, 6.079], [4.726, 8.61, 7.144], [8.807, 0.345, 8.591], [3.287, 2.171, 5.236], [6.321, 5.711, 13.295], [3.953, 1.818, 8.291], [1.203, 0.945, 12.096], [2.821, 0.724, 5.783], [5.33, 6.966, 15.946], [9.991, 2.781, 5.623], [6.024, 1.349, 11.731], [9.069, 2.975, 8.093], [5.515, 5.631, 11.867], [6.768, 6.92, 7.343], [9.789, 1.638, 8.65], [0.836, 6.633, 6.603], [2.227, 1.038, 13.352], [7.237, 9.408, 7.097], [4.763, 9.702, 11.162], [10.343, 1.922, 10.118], [2.024, 3.228, 10.997], [3.229, 7.18, 5.529], [1.272, 0.677, 5.269], [8.15, 6.88, 11.843], [8.942, 5.107, 13.612], [6.085, 8.398, 9.374], [9.243, 5.554, 21.16], [9.171, 8.899, 21.145], [1.56, 2.819, 20.228], [10.398, 5.556, 24.742], [2.34, 5.562, 24.782], [7.909, 3.814, 22.974], [2.658, 2.307, 18.774], [1.192, 0.307, 24.362], [5.155, 5.86, 18.625], [10.435, 3.806, 22.785], [2.342, 9.056, 24.782], [5.314, 2.655, 14.102], [5.142, 5.568, 24.723], [2.717, 9.109, 18.738], [3.773, 9.061, 23.247], [10.477, 3.85, 20.698], [2.933, 5.377, 19.281], [4.359, 9.056, 21.011], [5.144, 2.067, 24.725], [1.291, 8.801, 19.998], [10.434, 7.308, 22.786], [5.183, 7.313, 22.765], [1.98, 4.312, 17.844], [4.107, 3.62, 19.107], [9.026, 5.564, 23.27], [3.388, 7.311, 19.329], [9.025, 2.064, 23.269], [1.193, 7.309, 24.364], [7.911, 7.316, 22.974], [6.434, 0.316, 24.357], [5.142, 9.065, 24.721], [10.565, 3.993, 17.081], [1.194, 3.808, 24.364], [2.654, 0.308, 22.964], [5.182, 3.811, 22.769], [3.904, 9.631, 15.218], [9.6, 4.229, 18.864], [3.984, 5.441, 21.069], [6.435, 3.815, 24.356], [7.704, 6.12, 17.319], [6.879, 10.465, 19.702], [7.582, 5.566, 24.786], [4.012, 2.092, 21.156], [2.657, 3.811, 22.967], [10.398, 9.064, 24.741], [8.329, 9.07, 19.406], [7.722, 3.13, 12.508], [2.344, 2.057, 24.781], [3.46, 0.47, 19.157], [6.435, 7.316, 24.354], [6.506, 5.588, 20.984], [8.697, 8.643, 17.251], [5.167, 7.176, 20.564], [7.963, 5.692, 19.553], [9.061, 3.15, 16.051], [3.774, 2.06, 23.25], [7.585, 2.067, 24.792], [7.907, 0.317, 22.975], [5.475, 3.799, 20.668], [7.582, 9.067, 24.787], [3.773, 5.563, 23.249], [5.069, 0.456, 20.677], [2.654, 7.311, 22.962], [9.025, 9.066, 23.268], [4.844, 9.131, 17.93], [9.169, 2.339, 20.935], [1.247, 5.656, 20.34], [5.182, 0.314, 22.768], [10.402, 2.058, 24.738], [10.433, 0.304, 22.782], [10.653, 7.379, 20.725], [7.846, 1.893, 19.437], [1.929, 4.954, 12.93], [2.367, 7.721, 14.029], [10.164, 6.144, 16.86], [3.382, 4.569, 15.055], [9.418, 0.353, 18.821], [2.698, 7.943, 16.73], [7.071, 3.816, 19.269], [6.875, 7.664, 19.61], [6.603, 9.528, 15.841], [6.706, 1.948, 13.204], [9.584, 0.444, 16.0], [4.555, 3.321, 15.587], [7.262, 1.598, 17.427], [1.742, 10.444, 14.419], [7.522, 1.112, 14.453], [10.61, 8.262, 15.368], [0.85, 2.062, 17.578], [6.01, 5.895, 17.157], [8.254, 1.611, 16.023], [3.824, 2.167, 16.619], [9.405, 7.226, 19.214], [5.807, 4.232, 16.434], [2.0, 8.755, 15.29], [6.443, 2.024, 20.865], [10.526, 0.496, 17.464], [9.21, 7.406, 16.16], [1.358, 9.887, 17.328], [5.134, 8.815, 16.235]]}, "run_times": ["melt and quench of 2 cells with the learned potential PET-MAD, 64 runs (172 atoms): 2,213 to 8,244 s each on 4 vCPUs (AMD EPYC, Intel Xeon).", "r²SCAN relaxation, 128 runs (172 atoms): 115 to 1,035 s each on 16 vCPUs (AMD EPYC, Intel Xeon).", "HSE06 single point, 4 runs (172 atoms): 483 to 725 s each on 16 vCPUs (AMD EPYC, Intel Xeon)."]}